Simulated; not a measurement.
{"formula": "Ta2.5V2.5Ge3", "space_group": "I4/mcm", "property": "random alloy", "of": {"alloy": "(Ta1-xVx)5Ge3", "x": 0.5}, "method": {"name": "r²SCAN on a special quasirandom cell of 64 atoms, at 0 K and without the entropy of mixing", "program": "The DFT code, and icet 4.0 for the arrangement", "known_error": "We have no test on such alloys, and in our tests on eight alloys of two metals, the mixing energy missed the measured or fitted one by 17 meV per atom on average, and by 48 in Cu–Au."}, "notes": ["In our tests on metals, r²SCAN made strong magnets' moments 14% too large on average, and gave moments to many that have no magnetic order, which can also shift a mixing energy.", "Ta is spread evenly over 2 kinds of site, though real atoms may prefer one.", "The formation energy is relative to bcc Ta, bcc V and diamond Ge."], "structure": {"cell": {"a": 9.875, "c": 4.999}, "sites": [[{"Ta": 0.5, "V": 0.5}, "4b", 0, 0.5, 0.25], [{"Ta": 0.5, "V": 0.5}, "16k", 0.0754, 0.2253, 0], ["Ge", "4a", 0, 0, 0.25], ["Ge", "8h", 0.1656, 0.6656, 0]], "relaxed_in": "r²SCAN", "starting_structure": "one between the relaxed Ta5Ge3 and V5Ge3, both begun in the structure of Ta5Ge3, which is a calculated one from the Materials Project"}, "values": {"mixing_energy_meV_per_atom": 28.2, "interaction_parameter_eV_per_shared_site": 0.18, "formation_energy_eV_per_atom": -0.381, "net_spin_moment_μB_per_atom": 0.0, "mean_sizes_of_spin_moments_in_atomic_spheres_μB": {"Ta": 0.05, "V": 0.73}, "density_g_per_cm3": 10.87, "volume_Å3_per_atom": 15.24, "volume_above_vegards_law_percent": 0.8}, "ground_state": {"method": "r²SCAN", "program": "dft", "energy_above_hull_meV_per_atom": 62}, "notes_on_the_results": {"notes": ["Among measured and predicted phases the hull is of TaVGe (Pnma) and Ge, and lies 34 meV per atom below the end members in this structure, from which the mixing energy is taken.", "The mixing energy takes the end members on the cell's own k-points, and would be 28.3 meV per atom with them on their usual meshes. In our tests on small cells of metals, the k-points left errors of up to 4 meV per atom in the mixing energy.", "The cell's spins were started in the antiferromagnetic order that was found for V5Ge3. No other start was tried, so a lower state may exist, and a real alloy's spins may be disordered. The mixing energy is taken from each end member's own lowest state, which for Ta5Ge3 has no moments.", "The structure is the supercell's average, in Ta5Ge3's symmetry, and the atoms lie up to 0.13 Å from its sites. A learned potential took the relaxation's first steps, and DFT finished it.", "Another structure of this formula, one from Alexandria in space group Amm2, lies 51 meV per atom below the crystal. That structure has a formation energy of −0.432 eV per atom and 15.1 Å³ per atom, and is listed with 16 atoms in its primitive cell. On its own mesh of k-points, that structure's gap is zero in r²SCAN."]}, "run_times": {"this_property": ["r²SCAN single point, 5 runs (16 atoms): from 13 s (45 k-points, spin-polarised) to 53 s (360 k-points) on 4 vCPUs, summing to 2.3 min.", "r²SCAN relaxation (16 atoms, 160 k-points, 5 steps): 25 s on 4 vCPUs (Intel Xeon 6975P-C).", "r²SCAN single point with band energies (16 atoms, 160 k-points, bands at 129 k-points): 11 s on 16 vCPUs (AMD EPYC).", "r²SCAN single point with density of states (16 atoms, 81 k-points, 648-point k-mesh for the density of states): 30 s on 4 vCPUs (Intel Xeon Platinum 8488C).", "r²SCAN+SOC single point with density of states (16 atoms, 81 k-points, 648-point k-mesh for the density of states): 65 s on 4 vCPUs (Intel Xeon 6975P-C).", "The learned potential PET-OMat, first guess at the structure, which DFT may not use (16 atoms): 11 s on 4 vCPUs (AMD EPYC).", "r²SCAN single point, 6 runs (16 atoms): from 18 s (160 k-points, light settings) to 42 s (500 k-points) on 4 vCPUs (Intel Xeon), summing to 3.3 min.", "r²SCAN single point, 9 runs: from 14 s (16 atoms, 160 k-points, spin-polarised, light settings) to 20 min (64 atoms, 120 k-points, spin-polarised) on 16 vCPUs (Intel Xeon), summing to 27 min.", "r²SCAN relaxation, 4 runs: from 10 s (16 atoms, 160 k-points, 5 steps) to 22 min (64 atoms, 48 k-points, spin-polarised, 5 steps) on 16 vCPUs (Intel Xeon), summing to 23 min.", "r²SCAN single point with band energies (16 atoms, 384 k-points, bands at 166 k-points, spin-polarised): 60 s on 16 vCPUs (Intel Xeon).", "The learned potential PET-OMat, relaxations of the shaken end members, with the choice of their supercell (64 atoms): 15 s on 4 vCPUs (AMD EPYC).", "icet and the learned potential PET-OMat, search for a special quasirandom structure, and its relaxation to start DFT from (64 atoms): 21 s on 4 vCPUs (AMD EPYC).", "Together these used 14 vCPU-hours.", "Of these, the runs added for a random alloy's supercell (methods run: r²SCAN, a learned potential) used 14 vCPU-hours.", "A calculation may also rest on runs that weren't added for it.", "Its runs, timed or not, include those on its pure end members."]}}